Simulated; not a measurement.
{"material": "amorphous SiO₂/largely crystalline HfO₂ with an oxide layer of 75% Yb and 25% Sr", "family": "dipole layers between amorphous silica and largely crystalline hafnia", "design": {"dopant": "Yb", "codopant": "Sr", "share": 25}, "added_cations_1e14_per_cm2": {"Sr": 1.81, "Yb": 5.44}, "method": "Learned potentials made this structure. NEP89 quenched the two films, and PET-MAD relaxed them, and then, with every mass set to 25 u, melted the middle of the stack at 5000 K, held it at 3200 K for 4.5 ps, cooled it to 1400 K in 9 ps and then to 100 K, and relaxed it. r²SCAN in VASP at 420 eV (PAW, Γ point, dipole correction) then relaxed it for up to 12 steps, towards 0.12 eV/Å. Atoms tagged 0 stayed where the potentials put them, and those tagged 2 moved as one body. A threshold shift is the vacuum step of a blank, which is the same stack with a layer of HfO₂, less this stack's. The learned potential is poor for open 4f shells, so it melted Lu in place of Yb, and only the DFT relaxation tells the two apart. There Yb is trivalent, with its 4f electrons held in the core, so their levels are left out of the gap. Our DFT code has no PAW file of Eu, Gd or Yb with 4f in the core, so VASP calculated these cells. The undoped ones are our DFT code's.", "check_against_measurements": "This method missed its check: for six elements, differences between mean shifts were 0.32 V off, where 0.25 was allowed and predicting no change gives 0.44. That supports a large change's direction, and not its size. The other quantities are unchecked. Measured with Sr alone, in other stacks: the most negative of five caps of unknown dose (Kirsch et al., Applied Physics Letters, 2008), whose shifts were 0.25 to 0.6 V in size (Sivasubramani et al., VLSI Symposium 2007). No measured shift was compared for Yb.", "limits": "There is no silicon channel, gate metal or fixed charge, and the layer was put at the interface by hand. The potentials have no explicit long-range electrostatics. PET-MAD's energies favour large dipoles more than r²SCAN's do, so it probably exaggerates differences between layers. The slab's free faces can set its gap. The melt's height is fixed by an assumed volume for each oxide, which the added thickness mostly repeats.", "note": "This is one small glass. Its step scatters from glass to glass by 0.6 to 1.2 V, depending on the layer, so only the mean of many is a prediction. A state's shares are of its weight inside VASP's PAW spheres, and another division would give other shares.", "zero_of_the_shifts": "The blank only adds HfO₂ to HfO₂, which should shift nothing, yet its vacuum step lies 0.26 ± 0.05 V from that of the stack with no layer, for an unknown cause. So the zero of these shifts is unsure by about that much, and those from the blank were mostly more negative than the measured ones.", "threshold_shift_of_all_cells_V": {"mean": -0.468, "standard_error": 0.078, "cells": 127, "mean_from_the_stack_with_no_layer": -0.205}, "r2SCAN": {"vacuum_step_hafnia_less_silica_eV": -1.546, "slab_gap_eV": 3.756, "highest_filled_state_shares": {"O": 0.92, "Si": 0.01, "Hf": 0.01, "Yb": 0.07, "Sr": 0.0}, "lowest_empty_state_shares": {"O": 0.15, "Si": 0.0, "Hf": 0.76, "Yb": 0.08, "Sr": 0.0}, "threshold_shift_V": -0.047, "largest_force_left_eV_per_angstrom": 0.177, "dopants": {"Sr": {"effective_coordination_number": 6.1, "oxygen_bond_angstrom": 2.605, "share_of_its_oxygens_on_Si": 0.57, "share_of_its_oxygens_on_Hf": 0.64}, "Yb": {"effective_coordination_number": 4.94, "oxygen_bond_angstrom": 2.195, "share_of_its_oxygens_on_Si": 0.64, "share_of_its_oxygens_on_Hf": 0.44}}, "Si_O_Si_bridges": 39, "oxygens_on_one_Si": 18, "O_O_bonds": 0}, "structure_from_the_learned_potentials": {"cell_angstrom": [10.5, 10.5, 29.0], "elements": "O O O Si O O Si O O Si Si Si O O Si Si O Si O Si O Si Si Si O O Si O Si O O O Si Si O O Si O O Si O O Si O O O O O O O O O O Si O Si Si O O Si O O O O O O O O Si O O O O O O O Hf Hf Hf Hf Hf Hf O Hf O Hf O O O O Hf O Hf O O O Hf O O Hf O O O O O O Hf Hf O O O O Hf Hf O O O O O O O O O O Hf O O O O O Hf Hf Hf Hf O Hf O Hf O O O O O Hf Yb O Sr Yb Yb Yb O O O O Sr O O O Yb O Yb O O", "tags": "1001000010000011101111011111001000101000010000101111001100011000011101012112222121111112122211222211221111112121212121112122212122112222121212211111111111111111111", "positions_angstrom": [[0.124, 1.012, 12.734], [1.394, 6.51, 7.491], [8.62, 4.161, 5.233], [8.781, 8.582, 12.455], [8.257, 10.079, 8.773], [5.277, 7.773, 5.705], [3.845, 8.242, 6.273], [9.301, 0.424, 6.672], [5.693, 8.674, 9.794], [4.896, 7.31, 8.984], [1.675, 0.043, 8.859], [8.517, 4.153, 8.361], [9.757, 8.275, 7.405], [2.667, 0.768, 7.822], [7.135, 9.502, 9.993], [6.561, 1.882, 11.28], [5.077, 1.944, 12.109], [6.628, 7.547, 6.559], [4.138, 6.178, 9.791], [1.592, 0.758, 12.037], [3.904, 2.017, 9.817], [3.726, 7.531, 13.29], [4.367, 3.67, 6.276], [4.147, 5.274, 14.954], [8.011, 7.392, 13.242], [8.622, 4.775, 9.817], [8.11, 6.795, 14.745], [9.673, 7.157, 15.311], [2.022, 5.938, 6.108], [6.277, 7.185, 8.126], [8.107, 8.666, 10.992], [3.202, 4.806, 6.142], [3.911, 0.792, 6.811], [8.727, 9.536, 7.322], [6.369, 2.649, 9.826], [3.847, 7.892, 7.877], [9.696, 0.425, 13.991], [3.892, 2.138, 5.853], [4.679, 3.568, 7.865], [0.535, 7.675, 8.211], [0.061, 2.708, 6.402], [7.528, 2.476, 12.409], [7.195, 4.681, 5.904], [7.486, 8.92, 6.491], [1.434, 8.998, 8.455], [0.747, 5.16, 5.391], [8.544, 9.974, 13.354], [3.81, 9.864, 6.03], [0.265, 7.215, 9.736], [6.777, 0.346, 10.844], [4.272, 6.002, 13.504], [2.35, 2.17, 11.936], [7.202, 4.192, 7.441], [10.064, 4.243, 6.053], [10.358, 8.328, 12.421], [2.974, 5.246, 10.548], [5.148, 2.332, 8.794], [7.341, 6.294, 5.842], [0.371, 0.977, 8.658], [3.783, 2.596, 11.316], [1.732, 10.478, 10.532], [2.702, 7.331, 5.519], [9.688, 4.899, 7.504], [8.979, 2.593, 8.478], [5.714, 4.137, 5.426], [1.874, 4.492, 9.664], [2.165, 7.546, 13.986], [3.68, 8.075, 11.816], [9.943, 1.676, 7.526], [2.01, 6.097, 11.56], [5.21, 1.019, 7.807], [5.563, 7.886, 18.096], [10.01, 0.851, 23.767], [8.291, 6.8, 18.47], [2.58, 1.534, 16.321], [1.261, 3.244, 21.751], [3.013, 4.661, 22.232], [1.261, 1.999, 23.339], [8.267, 7.243, 23.342], [1.25, 8.357, 19.567], [6.513, 4.662, 22.231], [1.266, 3.151, 19.67], [3.913, 4.187, 11.37], [9.981, 8.75, 16.721], [7.162, 7.618, 15.751], [2.932, 3.448, 16.754], [0.5, 7.302, 17.671], [8.272, 8.493, 21.759], [4.719, 6.362, 16.001], [1.262, 5.772, 21.952], [10.014, 9.908, 22.245], [1.264, 8.493, 21.759], [4.773, 3.17, 19.663], [10.116, 2.108, 19.093], [10.017, 8.54, 23.721], [3.012, 8.542, 23.715], [8.262, 1.996, 23.337], [3.01, 3.294, 23.707], [4.73, 10.472, 18.604], [9.955, 5.748, 18.551], [10.011, 3.292, 23.712], [4.762, 0.523, 21.948], [8.5, 9.447, 17.866], [10.032, 9.619, 20.155], [6.704, 9.464, 20.009], [2.761, 9.862, 20.004], [5.314, 8.428, 16.149], [4.555, 8.649, 19.605], [4.764, 5.776, 21.944], [10.204, 7.075, 20.076], [6.51, 3.293, 23.703], [3.032, 4.271, 20.183], [3.01, 9.91, 22.241], [8.52, 8.387, 19.716], [3.017, 6.099, 23.76], [6.481, 4.348, 19.965], [8.264, 0.52, 21.953], [10.081, 4.443, 20.122], [4.559, 3.85, 17.811], [8.666, 4.212, 17.91], [3.012, 0.853, 23.763], [3.003, 7.416, 19.452], [1.26, 0.521, 21.954], [4.76, 3.249, 21.748], [6.512, 9.91, 22.24], [2.863, 2.085, 18.905], [6.514, 6.099, 23.759], [1.011, 9.732, 17.807], [8.268, 3.244, 21.751], [8.265, 5.772, 21.948], [2.814, 0.245, 17.966], [8.185, 2.947, 19.469], [4.761, 1.999, 23.333], [4.765, 7.246, 23.338], [10.013, 6.098, 23.764], [10.014, 4.659, 22.236], [6.394, 1.82, 19.571], [1.264, 7.244, 23.343], [6.138, 10.353, 16.288], [6.515, 8.541, 23.712], [10.312, 4.056, 15.281], [4.763, 8.498, 21.756], [6.51, 0.853, 23.761], [6.767, 0.231, 18.169], [0.064, 5.233, 10.534], [1.166, 4.026, 17.794], [6.45, 5.541, 17.492], [8.904, 3.716, 13.645], [0.747, 5.769, 14.334], [1.627, 8.198, 11.332], [3.449, 9.318, 16.644], [9.045, 1.678, 14.803], [4.653, 3.733, 15.168], [10.24, 4.928, 12.65], [6.024, 1.688, 14.54], [2.541, 4.965, 15.366], [0.082, 10.008, 15.113], [2.342, 10.218, 12.96], [2.31, 9.493, 14.874], [4.434, 8.637, 14.289], [9.806, 2.676, 16.813], [7.808, 5.209, 14.725], [7.953, 1.783, 17.66]]}, "structure_after_r2SCAN": {"cell_angstrom": [10.5, 10.5, 29.0], "elements": "O O O Si O O Si O O Si Si Si O O Si Si O Si O Si O Si Si Si O O Si O Si O O O Si Si O O Si O O Si O O Si O O O O O O O O O O Si O Si Si O O Si O O O O O O O O Si O O O O O O O Hf Hf Hf Hf Hf Hf O Hf O Hf O O O O Hf O Hf O O O Hf O O Hf O O O O O O Hf Hf O O O O Hf Hf O O O O O O O O O O Hf O O O O O Hf Hf Hf Hf O Hf O Hf O O O O O Hf Yb O Sr Yb Yb Yb O O O O Sr O O O Yb O Yb O O", "tags": "1001000010000011101111011111001000101000010000101111001100011000011101012112222121111112122211222211221111112121212121112122212122112222121212211111111111111111111", "positions_angstrom": [[0.196, 0.877, 12.606], [1.394, 6.51, 7.491], [8.62, 4.161, 5.233], [8.862, 8.456, 12.277], [8.257, 10.079, 8.773], [5.277, 7.773, 5.705], [3.845, 8.242, 6.273], [9.301, 0.424, 6.672], [5.67, 8.687, 9.755], [4.896, 7.31, 8.984], [1.675, 0.043, 8.859], [8.517, 4.153, 8.361], [9.757, 8.275, 7.405], [2.667, 0.768, 7.822], [7.13, 9.466, 9.942], [6.65, 1.841, 11.192], [5.203, 1.916, 12.07], [6.628, 7.547, 6.559], [4.182, 6.106, 9.737], [1.714, 0.658, 12.029], [3.934, 1.984, 9.834], [3.961, 7.472, 13.08], [4.367, 3.67, 6.276], [4.514, 5.099, 14.587], [8.256, 7.127, 12.981], [8.606, 4.786, 9.808], [8.485, 6.556, 14.477], [10.086, 6.839, 14.926], [2.022, 5.938, 6.108], [6.277, 7.185, 8.126], [8.102, 8.561, 10.871], [3.202, 4.806, 6.142], [3.911, 0.792, 6.811], [8.727, 9.536, 7.322], [6.414, 2.63, 9.769], [3.847, 7.892, 7.877], [9.797, 0.196, 13.824], [3.892, 2.138, 5.853], [4.679, 3.568, 7.865], [0.535, 7.675, 8.211], [0.061, 2.708, 6.402], [7.699, 2.35, 12.28], [7.195, 4.681, 5.904], [7.486, 8.92, 6.491], [1.434, 8.998, 8.455], [0.747, 5.16, 5.391], [8.558, 9.811, 13.228], [3.81, 9.864, 6.03], [0.306, 7.185, 9.726], [6.796, 0.289, 10.816], [4.532, 5.935, 13.193], [2.475, 2.078, 12.03], [7.202, 4.192, 7.441], [10.064, 4.243, 6.053], [10.454, 8.386, 12.253], [3.038, 5.176, 10.505], [5.148, 2.332, 8.794], [7.341, 6.294, 5.842], [0.371, 0.977, 8.658], [3.87, 2.537, 11.346], [1.824, 10.464, 10.504], [2.702, 7.331, 5.519], [9.688, 4.899, 7.504], [8.979, 2.593, 8.478], [5.714, 4.137, 5.426], [1.961, 4.442, 9.581], [2.444, 7.451, 13.853], [3.795, 8.037, 11.618], [9.943, 1.676, 7.526], [2.067, 6.016, 11.546], [5.21, 1.019, 7.807], [6.027, 7.553, 17.756], [10.459, 0.478, 23.36], [8.813, 6.541, 17.971], [3.031, 1.21, 15.985], [1.71, 2.872, 21.344], [3.462, 4.289, 21.826], [1.71, 1.626, 22.932], [8.716, 6.871, 22.936], [1.684, 7.99, 19.149], [6.962, 4.29, 21.825], [1.721, 2.849, 19.273], [3.944, 4.128, 11.371], [10.259, 8.375, 16.375], [7.692, 7.516, 15.508], [3.375, 3.174, 16.306], [0.931, 6.999, 17.296], [8.721, 8.12, 21.353], [5.218, 6.126, 15.616], [1.711, 5.399, 21.545], [10.462, 9.535, 21.838], [1.713, 8.121, 21.352], [5.197, 2.837, 19.271], [10.602, 1.802, 18.682], [10.466, 8.167, 23.315], [3.461, 8.169, 23.308], [8.711, 1.624, 22.93], [3.459, 2.921, 23.301], [5.173, 10.188, 18.341], [10.431, 5.42, 18.152], [10.46, 2.92, 23.306], [5.21, 0.151, 21.542], [8.908, 9.187, 17.583], [10.495, 9.248, 19.747], [7.145, 9.118, 19.664], [3.149, 9.502, 19.604], [5.739, 8.169, 15.83], [4.982, 8.311, 19.209], [5.213, 5.403, 21.537], [10.642, 6.716, 19.685], [6.959, 2.92, 23.296], [3.494, 3.955, 19.795], [3.459, 9.537, 21.835], [8.958, 8.046, 19.329], [3.466, 5.726, 23.354], [6.93, 4.03, 19.569], [8.713, 0.147, 21.546], [10.53, 4.111, 19.734], [4.985, 3.47, 17.398], [9.123, 3.912, 17.552], [3.461, 0.481, 23.357], [3.433, 7.075, 19.084], [1.709, 0.149, 21.547], [5.208, 2.877, 21.342], [6.961, 9.538, 21.834], [3.323, 1.744, 18.639], [6.963, 5.727, 23.353], [1.464, 9.411, 17.251], [8.717, 2.871, 21.344], [8.714, 5.4, 21.542], [3.248, -0.056, 17.703], [8.614, 2.648, 19.107], [5.21, 1.626, 22.926], [5.214, 6.873, 22.932], [10.462, 5.725, 23.358], [10.463, 4.286, 21.83], [6.83, 1.516, 19.268], [1.713, 6.872, 22.937], [6.547, 10.076, 16.04], [6.964, 8.169, 23.306], [10.722, 3.768, 14.94], [5.212, 8.125, 21.35], [6.959, 0.48, 23.355], [7.199, -0.063, 17.892], [0.109, 5.163, 10.367], [1.645, 3.731, 17.416], [6.912, 5.223, 17.114], [9.151, 3.499, 13.476], [1.162, 5.515, 13.922], [1.733, 8.157, 11.249], [3.936, 8.991, 16.465], [9.174, 1.466, 14.637], [4.976, 3.53, 14.768], [10.374, 4.759, 12.416], [6.39, 1.31, 14.31], [2.93, 4.791, 15.054], [0.203, 9.796, 14.903], [2.432, 10.081, 12.927], [2.557, 9.358, 14.863], [4.772, 8.523, 14.049], [10.221, 2.371, 16.482], [8.094, 4.997, 14.587], [8.38, 1.494, 17.381]]}, "run_times": ["melt and quench of 2 cells with the learned potential PET-MAD, 64 runs (163 atoms): 2,283 to 5,986 s each on 4 vCPUs (AMD EPYC, Intel Xeon).", "r²SCAN relaxation in VASP, 127 runs (163 atoms): 1,312 to 5,011 s each on 16 vCPUs (AMD EPYC, Intel Xeon).", "HSE06 single point in VASP, 4 runs (163 atoms): 970 to 1,998 s each on 16 vCPUs (AMD EPYC)."]}